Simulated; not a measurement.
{"formula": "MnH10C8O12", "space_group": "P-1", "property": "magnetocrystalline anisotropy and orbital moments", "method": {"name": "r²SCAN with spin–orbit coupling, in the projected form, by second variation", "program": "dft", "known_error": "On insulators with first-row d³ or high-spin d⁵ ions in our tests, it missed the measured anisotropy by up to 0.35 meV per magnetic atom. On eight of those in the DFT code, second variation missed by up to 0.13 meV, which was half of that crystal's measured value, and gave the wrong sign for one with a tiny anisotropy. r²SCAN has no unique form for spins that can tilt. On 60 random magnets with small cells, in the DFT code but with older PAW data and coarser k-meshes, the spin–orbit part in its multicollinear form, which we trust less, differed from the projected form's by a median of 21%, and had the other sign for 6. In the projected form, second variation came within 10% of self-consistent runs for 56 of the 58 of those that had both."}, "notes": ["These values belong to the calculated collinear order, which may well not be the real one, and another order would have others.", "The anisotropy is for 0 K, and includes the dipolar energy.", "The remaining notes are on the crystal's structure and ground state.", "In our tests on oxides of divalent Mn or Ni, the gap in r²SCAN with a U was mostly too narrow, by up to 1.8 eV.", "r²SCAN+U+rVV10 can choose the wrong magnetic order, or give one to a crystal that really has none."], "caution": "Some of these results are doubtful; see the notes after them.", "values": {"anisotropy_constant_MJ_per_m3": 0.0082, "anisotropy_energy_meV_per_magnetic_atom": 0.015, "easy_axis": "[1 −0.10 0.09]", "hard_axis": "[−0.57 1 0.57]", "direction_is_clear_of_the_known_error": false, "spin_magnetisation_T": 0.2}, "structure": {"cell": {"a": 5.072, "b": 7.317, "c": 8.834, "alpha": 65.34, "beta": 76.58, "gamma": 75.24}, "sites": [["Mn", "1a", 0, 0, 0], ["H", "1b", 0, 0, 0.5], ["H", "1g", 0, 0.5, 0.5], ["H", "2i", 0.088, 0.3886, 0.8602], ["H", "2i", 0.1834, 0.2996, 0.0369], ["H", "2i", 0.2402, 0.823, 0.2842], ["H", "2i", 0.4692, 0.7747, 0.1441], ["C", "2i", 0.3285, 0.3148, 0.2833], ["C", "2i", 0.3692, 0.3325, 0.4359], ["C", "2i", 0.3654, 0.7984, 0.5661], ["C", "2i", 0.4, 0.822, 0.7159], ["O", "2i", 0.1421, 0.3764, 0.1953], ["O", "2i", 0.1934, 0.2664, 0.9373], ["O", "2i", 0.1828, 0.8744, 0.4678], ["O", "2i", 0.2276, 0.4157, 0.5356], ["O", "2i", 0.2698, 0.9246, 0.7995], ["O", "2i", 0.2689, 0.7992, 0.1801]], "relaxed_in": "r²SCAN+U+rVV10 (U = 1.7 eV on Mn)", "starting_structure": "a measured one from the Crystallography Open Database"}, "ground_state": {"method": "r²SCAN+U+rVV10", "program": "dft", "energy_above_hull_meV_per_atom": 197, "magnetic_order": "ferromagnetic", "kind_of_order_is_decided_in_this_method": false}, "notes_on_the_results": {"notes": ["Spin–orbit coupling is added to the collinear state by second variation. In r²SCAN the spin moments within atomic spheres are Mn 4.25 μB. This calculation leaves out the U, so its moments and gap differ from the ground state's. Without spin–orbit coupling, and on a rough k-mesh, the gap is about 2.2 eV.", "The easiest direction comes out as [1 −0.10 0.09]. Spins along [0.29 1 −0.97] cost 0.0146 meV per magnetic atom more, and along [−0.57 1 0.57], the hardest, 0.0304. The barrier between the first two is K = 0.0082 MJ/m³. K is less than semilocal functionals usually miss by in an insulator, so which direction is easier isn't settled.", "In meV per magnetic atom, the energy along [0.29 1 −0.97] less that along [1 −0.10 0.09] is made of −0.0052 from spin–orbit coupling in second variation and +0.0198 from the dipolar fields between the atoms (without a sample's shape). Half the change in each element's spin–orbit energy is Mn −0.0017, H +0.0000, C −0.0007, O −0.0027. That splits what two elements cause together equally between them, and would add up to the first part if second order were exact.", "Orbital moments projected on orthogonalised (Löwdin) atomic orbitals are all under 0.002 μB.", "The anisotropy field 2|K|/M would be 0.101 T and the hardness 0.50, but no field, magnetic hardness or energy product is given as a value, since K's sign isn't settled.", "The dipolar part is summed over the spin density of the run without spin–orbit coupling. It leaves out each atom's field on itself, taking an atom to be all the points that lie nearest to it. With touching spheres as the atoms, it would be +0.0221 meV per magnetic atom, in place of +0.0198.", "In its projected form, r²SCAN sees the spin density only along the direction that is being tested, so a tilt of the spins away from that direction has no exchange field.", "The finest k-mesh has 360 points, with a smearing of 0.05 eV. The directions are compared by their free energies at that smearing. The PAW data and the cutoff, of 594 eV, are the defaults of the DFT code.", "The remaining notes are on the crystal's structure and ground state.", "Its volume ends 6% smaller than in the measured structure from which it began. The calculation leaves out thermal and zero-point expansion.", "The magnetic order is undecided, since the lowest states are too close to rank with confidence.", "The gap depends on the order: in r²SCAN+U+rVV10 and on the same k-points, another state, with opposed spins and no net moment, has a gap that is 0.07 eV wider."]}, "run_times": {"this_property": ["r²SCAN single point (31 atoms, 45 k-points, spin-polarised): 21 s on 4 vCPUs (Intel Xeon).", "NumPy and SciPy, dipolar sum over the spin density: 19 s on 4 vCPUs (Intel Xeon).", "r²SCAN single point with force-theorem magnetic anisotropy, continued from the converged state (31 atoms, 45 k-points, 360-point k-mesh for the non-self-consistent bands, spin-polarised): 3.0 min on 4 vCPUs (Intel Xeon).", "Together these used 15 vCPU-minutes."]}}